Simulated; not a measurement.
{"fragment": "Hf(HCl)CpN", "formula": "HfC5H6NCl", "abbreviations": {"Cp": "cyclopentadienyl, C5H5"}, "face": "HfN(100)", "about": "Part of a network of reactions for the thermal atomic layer deposition of HfN on itself. The slab was cut from the crystal at rev-vdW-DF2's lattice (a = 4.529 Å), and is 6.9 Å thick, with its lowest 50% of atoms held and Hf and N outermost. In rev-vdW-DF2 it had the lowest surface energy of 6 endings with the film's own formula, of 6 low-index faces that aren't polar, each in its smallest cell. In rev-vdW-DF2's tests of this slab with Cl, CO and an adatom, a finer k-mesh than the energies' moved an energy of adsorption by up to 0.02 eV (1.1%), a wider cell (where the site was the same) by 0.01 eV (0.6%), and more held layers by 0.07 eV (3.0%), where the percentages are of those energies' mean size. Its low work function can bring the program's warning of density in the vacuum, but 7.5 Å more vacuum moved the energies of NH₃, NH₂ and Br by at most 0.001 eV (0.1% of their binding). Vibrations are taken on a rigid slab, so by the reduced mass the stretch of a bond to one of its N, other than H's, can be a quarter or more too low.", "method": "Plane-wave PAW DFT. rev-vdW-DF2 made the structures and vibrations, from starts that learned potentials proposed, and r²SCAN+rVV10, optB88-vdW and RPBE are single points on those structures. optB88-vdW is close kin to rev-vdW-DF2, so their agreement shows little, and RPBE has no dispersion, so it binds large fragments too weakly. A star marks what is adsorbed. Each fragment is alone in its cell on a clean face, where a film that grows is crowded and rough. Energies are electronic, with no zero-point energy unless they say so. The slab is Hf40N40, with its lowest 40 atoms held, in a cell of 1.03 nm² by 25 Å, with a dipole correction. Its k-mesh is 2×2 shifted for structures and 3×3 for energies, which are extrapolated from a Gaussian smearing of 0.2 eV. Each energy had a search for lower electronic states. rev-vdW-DF2's also tested for a magnet, and the other methods have spin only where it found one. Free molecules and solids were relaxed in rev-vdW-DF2 too, in cells and meshes of their own, and each method has one cutoff for them and the slab. Atoms count as bonded within 1.22 times the sum of their covalent radii plus 0.1 Å, and hollows of different stacking aren't told apart. Wavenumbers are with the slab held still, so by the reduced mass the stretch of a bond to one of its atoms is too low, by up to about half where that atom is much the lighter.", "search": "The learned potential PET-MAD relaxed 112 starts, which were made by docking it at random sites. It then tried 96 changes to the lowest. Another learned potential relaxed 144 more starts. DFT relaxed 5 of the proposed structures.", "known_errors": ["Against 9 binding energies of H, O and small molecules on Ru, Rh and Ir, derived from measurements, the mean absolute error was 0.33 eV (29% of the mean size) in rev-vdW-DF2, 0.49 (43%) in r²SCAN+rVV10, 0.33 (29%) in optB88-vdW and 0.29 (25%) in RPBE. In rev-vdW-DF2, all of them were too strong. RPBE's error is mostly that of NH₃ and two alkanes, which it binds too weakly or not at all. In rev-vdW-DF2, 7 differences between them of over 0.2 eV (0.61 on average) were 25% off, and 100% had the right sign. So rev-vdW-DF2 missed our pass mark (0.2 eV and 25%, with differences under 50% off and 85% right in sign). Trends between faces are barely tested. No measured case had a halogen, a precursor or a large ligand, or was on Mo or a compound.", "In all 26 whole reactions that were checked against tabulated enthalpies (of metal halides, carbonyls and RuO₄), all four methods put the way from the gaseous precursor to the film too far uphill, by a mean 1.6 to 1.9 eV a molecule (47% to 57% of the mean size). Their spread doesn't show this error, and how it's shared among the steps is unknown.", "A random 75 early fragments were searched again, about three times as hard and from another seed. In rev-vdW-DF2 that found a state over 0.1 eV lower (3% of a mean formation energy) in 6 of them, by at most 0.8 eV. The larger ones among them had had about 50 to 65 starts on PET-MAD, where later ones have 112."], "first_starts_that_became_something_else_on_PET-MAD": {"HfCpNCl* + H*": 45, "HfCp(NH)Cl*": 22, "HfHCpNCl*": 15, "Hf(CpH)NCl*": 5, "others": 6}, "run_times": ["a search for a fragment's poses with the learned potential PET-MAD (94 atoms): 1,493 s on 16 vCPUs (Intel Xeon).", "relaxations with a learned potential, and not DFT (94 atoms): 36 s on one shared H100.", "rev-vdW-DF2 relaxation of a slab, 6 runs (80 to 94 atoms): 41 to 1,208 s each on 16 vCPUs (AMD EPYC, Intel Xeon).", "rev-vdW-DF2 single point on a slab, with a search for lower electronic states, 2 runs (80 atoms): 50 to 641 s each on 16 vCPUs (AMD EPYC, Intel Xeon).", "r²SCAN+rVV10 single point on a slab, with a search for lower electronic states (80 atoms): 185 s on 16 vCPUs (AMD EPYC).", "optB88-vdW single point on a slab, with a search for lower electronic states (80 atoms): 68 s on 16 vCPUs (AMD EPYC).", "RPBE single point on a slab, with a search for lower electronic states (80 atoms): 60 s on 16 vCPUs (AMD EPYC)."]}